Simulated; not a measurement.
{"formula": "Li2MnAlS4", "space_group": "P2/m", "property": "magnetic ground state among collinear orders", "method": {"name": "r²SCAN", "program": "dft", "known_error": "On insulators without a U in our tests, it told rightly whether a magnet has a net moment or is an antiferromagnet in 124 of 135, missed measured ordered moments by 0.4 μB on average, and gave an order to 9 of 22 that really have none. Its competing phases and elements may have used any of our builds. Put on one zero, their energies agreed within 0.13 meV per atom in nine of ten, but about one magnetic run in fifty ended in another state."}, "notes": ["The moments are spins alone, and a site's is that within a sphere whose radius is about 0.4 of its atom's shortest bond."], "caution": "Some of these results are doubtful; see the notes after them.", "values": {"magnetic_order": "antiferromagnetic", "kind_of_order_is_decided_in_this_method": false, "net_moment_μB_per_formula_unit": 0.0, "site_moments_μB": {"Mn": [3.67, -3.67]}, "list_of_orders": [{"order": "parallel spins", "energy_meV_per_magnetic_atom": 0}, {"order": "spins opposed in none of the Mn–Mn pairs at 3.52 Å, none at 6.07 Å and half at 6.35 Å", "energy_meV_per_magnetic_atom": 10.9}, {"order": "the ground state's order (spins opposed in all of the Mn–Mn pairs at 3.52 Å, all at 6.07 Å and all at 6.35 Å)", "energy_meV_per_magnetic_atom": 22}, {"order": "spins opposed in none of the Mn–Mn pairs at 3.52 Å, none at 6.07 Å and all at 6.35 Å", "energy_meV_per_magnetic_atom": 23}]}, "structure": {"cell": {"a": 6.193, "b": 3.463, "c": 6.394, "beta": 109.91}, "sites": [["Li", "1a", 0, 0, 0], ["Li", "1e", 0.5, 0.5, 0], ["Mn", "1f", 0, 0.5, 0.5], ["Al", "1g", 0.5, 0, 0.5], ["S", "2m", 0.2383, 0, 0.716], ["S", "2n", 0.2737, 0.5, 0.266]], "relaxed_in": "r²SCAN", "starting_structure": "a calculated one from the Alexandria database"}, "ground_state": {"method": "r²SCAN", "program": "dft", "energy_above_hull_meV_per_atom": 47}, "notes_on_the_results": {"notes": ["By their coarse meshes of k-points, the list's energies can be several meV off.", "The magnetic order is undecided, since the lowest states are too close to rank with confidence. One of them has a net moment of 4.0 μB per formula unit, and the values are for another. Spins are opposed in all of the Mn–Mn pairs at 3.46 Å. The spins form alternating (1 1 −1) layers, 2.9 Å apart.", "This is the lowest state found from ten collinear starts. The list's distances and energies, per Mn, are from rougher runs with fewer k-points, on the structure relaxed from parallel spins. With the two compared states relaxed and with the full k-points, this state lies 0.9 meV per Mn below parallel spins. The list leaves out further states, from +29 up.", "This order ends lower than in the list, after a relaxation that strains the crystal by up to 2.6% and shifts atoms by up to 0.12 Å.", "Calculated moments can open a gap as narrow as this crystal's in one that is really a metal, as r²SCAN's do in TaSe₂, though a real gap may also be wider."]}}